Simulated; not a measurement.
{"series": "The resistance of grain boundaries in Rh (fcc): the misorientation of the (111) twin, on other planes through [1-10]", "what_changes": "the plane's inclination to (111). A member keeps its usual name, which may be another description of the same boundary.", "about": "These values are gathered from the members' own records, and the series may have further members that aren't given here. A pair of members is compared in the methods that have both. The methods disagree on it if two put it in opposite orders, each by more than any stated margin, and it's otherwise too close to tell if one is within that margin. Signs are counted likewise. A percentage is null where the mean size is within the margin. Agreement between methods doesn't show that they're right.", "quantities": [{"quantity": "the specific resistance at 300 K, in fΩ m²", "methods_and_checks": ["Landauer transmission from plane-wave DFT, in r²SCAN, PBEsol and LAK (the meta-GGA of Lebeda, Aschebrock and Kümmel), across one flat, ordered boundary that r²SCAN relaxed from potentials' proposals. The resistance leaves out the perfect crystals' ballistic one. This method missed its lab check. As a share of what measured polycrystals show for each boundary crossed, which is itself uncertain by up to twofold, the median resistance of clean coincidence boundaries was about 90% in Al, 20% in Cu and 20% in Ni. Against less certain measurements it was about 50% in Au and 80% in Mo. Aluminium's coherent twin resisted 9 times as much as in its one measurement, in each of two programs. Earlier studies by this method missed too, as real boundaries in bulk metals resisted more than the calculated ones."], "members": [{"member": "Σ3 (111)[1-10] symmetric tilt boundary, at 0°", "r²SCAN": 0.0735, "PBEsol": 0.0775, "LAK": 0.0671}, {"member": "Σ3 (552)/(112)[1-10] asymmetric tilt boundary, at 19.5°", "r²SCAN": 0.176, "PBEsol": 0.182, "LAK": 0.169}, {"member": "Σ3 (331)/(5 5 11)[1-10] asymmetric tilt boundary, at 22.0°", "r²SCAN": 0.192, "PBEsol": 0.198, "LAK": 0.184}, {"member": "Σ3 (441)/(225)[1-10] asymmetric tilt boundary, at 25.2°", "r²SCAN": 0.208, "PBEsol": 0.214, "LAK": 0.199}, {"member": "Σ3 (771)/(113)[1-10] asymmetric tilt boundary, at 29.5°", "r²SCAN": 0.238, "PBEsol": 0.246, "LAK": 0.227}, {"member": "Σ3 (11 11 -1)/(115)[1-10] asymmetric tilt boundary, at 38.9°", "note": "Its disturbed atoms lie in separate layers, or spread over more than 9 Å, so it may include a fault beside the named boundary, and its values are those of the whole.", "r²SCAN": 0.249, "PBEsol": 0.256, "LAK": 0.237}, {"member": "Σ3 (55-1)/(117)[1-10] asymmetric tilt boundary, at 43.3°", "r²SCAN": 0.305, "PBEsol": 0.313, "LAK": 0.293}, {"member": "Σ3 (33-1)/(1 1 13)[1-10] asymmetric tilt boundary, at 48.5°", "r²SCAN": 0.299, "PBEsol": 0.308, "LAK": 0.287}, {"member": "Σ3 (22-1)/(001)[1-10] asymmetric tilt boundary, at 54.7°", "r²SCAN": 0.334, "PBEsol": 0.34, "LAK": 0.326}, {"member": "Σ3 (77-5)/(-1 -1 11)[1-10] asymmetric tilt boundary, at 62.1°", "r²SCAN": 0.345, "PBEsol": 0.352, "LAK": 0.333}, {"member": "Σ3 (11-1)/(-1-15)[1-10] asymmetric tilt boundary, at 70.5°", "r²SCAN": 0.344, "PBEsol": 0.355, "LAK": 0.329}, {"member": "Σ3 (44-5)/(-2-27)[1-10] asymmetric tilt boundary, at 76.7°", "r²SCAN": 0.414, "PBEsol": 0.427, "LAK": 0.398}, {"member": "Σ3 (55-7)/(-1-13)[1-10] asymmetric tilt boundary, at 80.0°", "r²SCAN": 0.353, "PBEsol": 0.362, "LAK": 0.339}, {"member": "Σ3 (7 7 -11)/(-5 -5 13)[1-10] asymmetric tilt boundary, at 83.3°", "r²SCAN": 0.42, "PBEsol": 0.438, "LAK": 0.399}, {"member": "Σ3 (112)[1-10] symmetric tilt boundary, at 90°", "r²SCAN": 0.368, "PBEsol": 0.386, "LAK": 0.348}], "agreement": {"margin": 0.02, "all methods": {"on_each_member's_sign": {"agree": 15, "disagree": 0}, "on_each_pair's_order": {"agree": 91, "disagree": 0, "too_close_to_tell": 14}}, "PBEsol against r²SCAN": {"on_each_member's_sign": {"agree": 15, "disagree": 0}, "on_each_pair's_order": {"agree": 93, "disagree": 0, "too_close_to_tell": 12}, "mean_difference": 0.00907, "mean_absolute_difference_as_percent_of_the_mean_size": 3.1, "mean_absolute_difference_in_changes_between_members_as_percent_of_their_mean_size": 4.1}, "LAK against r²SCAN": {"on_each_member's_sign": {"agree": 15, "disagree": 0}, "on_each_pair's_order": {"agree": 91, "disagree": 0, "too_close_to_tell": 14}, "mean_difference": -0.0122, "mean_absolute_difference_as_percent_of_the_mean_size": 4.2, "mean_absolute_difference_in_changes_between_members_as_percent_of_their_mean_size": 4.5}}}]}